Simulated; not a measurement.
{"formula": "CuInF5", "space_group": "C2/c", "property": "effective masses", "method": {"name": "r²SCAN without spin–orbit coupling or phonons, as the bare bands' conductivity masses, averaged over each edge's carriers at 300 K", "program": "The DFT code and BoltzTraP2 26.3.1", "known_error": "We have no test on magnets or on bands as narrow as its electrons' and holes', whose masses depend strongly on the functional, and whose real carriers often hop as small polarons."}, "notes": ["A carrier's mass is the harmonic mean over directions.", "The distance to the next band is the least at one k-point, among the states within 0.1 eV of the edge.", "Spin–orbit coupling on its heavy atoms can change the masses markedly.", "Spin–orbit coupling splits a degenerate valence top, and can make the holes' density-of-states mass lighter.", "The moments are held in their order, which a real crystal may have lost at 300 K. Another order, even of nearly the same energy, can halve or double a heavy mass.", "Values are capped at 50 mₑ. A heavier mass is only rough, and the interpolation's noise can make it far too light.", "The remaining notes are on the crystal's structure and ground state.", "r²SCAN can choose the wrong magnetic order, or give one to a crystal that really has none."], "caution": "Some of these results are doubtful; see the notes after them.", "values": {"electron_mass_mₑ": 12, "electron_masses_by_direction_mₑ": {"at 18° from the normal to the bc plane": 7.2, "along b": 12, "at 18° from c": 28}, "electron_density_of_states_mass_mₑ": 9.6, "effective_density_of_conduction_states_at_300_K_per_cm3": 7.5e+20, "distance_to_the_next_conduction_band_of_its_spin_eV": 0.0, "hole_mass_mₑ": 5.2, "hole_masses_by_direction_mₑ": {"along b": 1.9, "at 3° from c": 20, "at 3° from the normal to the bc plane": "over 50"}, "hole_density_of_states_mass_mₑ": 13, "effective_density_of_valence_states_at_300_K_per_cm3": 1.2e+21, "distance_to_the_next_valence_band_of_its_spin_eV": 0.0}, "structure": {"cell": {"a": 8.337, "b": 6.993, "c": 6.89, "beta": 111.5}, "sites": [["Cu", "4a", 0, 0, 0], ["In", "4e", 0, 0.4427, 0.25], ["F", "4e", 0, 0.1229, 0.25], ["F", "8f", 0.0209, 0.3291, 0.9631], ["F", "8f", 0.2352, 0.0571, 0.6347]], "relaxed_in": "r²SCAN", "starting_structure": "a calculated one from the Alexandria database"}, "ground_state": {"method": "r²SCAN", "program": "dft", "energy_above_hull_meV_per_atom": 33, "magnetic_order": "antiferromagnetic"}, "notes_on_the_results": {"notes": ["Holes: 1.93 mₑ along b, 19.5 at 3° from c and 190 at 3° from the normal to the bc plane, with a harmonic mean of 5.22. Their density-of-states mass, with all bands and valleys, is 13.1 mₑ. Two bands of one spin meet at the edge.", "The gap of these bands, 1.55 eV, is well under HSE06's, 4.85, but HSE06 can overstate the gaps of such compounds, so either may be the nearer.", "The magnetic cell is twice as large as the crystal's primitive cell. That folds the bands, so the next band can be the same one, brought from another wavevector.", "The remaining notes are on the crystal's structure and ground state.", "Without a U, the gap in r²SCAN of a compound with moments on an open d shell can be several times too narrow."]}, "run_times": {"this_property": ["r²SCAN single point with band energies, 5 runs (28 atoms, 120 k-points, spin-polarised): from 33 s (bands at 48 k-points) to 82 s (bands at 288 k-points) on 16 vCPUs (AMD EPYC), summing to 5.5 min.", "BoltzTraP2, band interpolation and Boltzmann transport (28 atoms, 8 bands, 550 irreducible k-points): 6 s on 4 vCPUs (AMD EPYC).", "Together these used 88 vCPU-minutes."]}}